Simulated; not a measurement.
{"formula": "RaCoAm2S5", "space_group": "I4/mcm", "property": "orbital make-up of the electronic states", "method": {"name": "r²SCAN, with Löwdin's projections of the states", "program": "our DFT code", "known_error": "In our tests on 61 crystals, our DFT code and VASP agreed within 0.05 eV on a centre and 1 point on a share nine times in ten, but another choice of orbitals often changes a share by 10 to 60% of itself, and typically moves a centre by 0.1 eV, or by 0.3 for an early metal's d and 0.7 for a metal's p."}, "notes": ["Our DFT code projects the states on free atoms' orbitals, made orthogonal by Löwdin's method, and our own script averages over energy, so counts and shares are approximate.", "A shell's centre is the mean energy of the middle 80% of its filled states, over all its element's atoms, and its marks are the means around their 10% and 90% points. Its count includes its share of the bonds, so a formally empty shell has one too.", "Energies are from the Fermi level, and states are counted down to −12 eV, or −17 for Am 6d and S 3p. A shell may have gaps between its marks, so its centre is a mean and needn't be a level. Weight in a distant band can pull a mark far out, and the centre too.", "In reality the 5f states of Am are much changed by spin–orbit coupling and by correlation, which are left out, so their figures are only a rough guide.", "Densities of states are of both spins, and are converged to about 5%, except beside narrow peaks and in dips. Those at the Fermi level are averaged over about 0.1 eV, so beside a steep edge they take in its tail.", "The rest of the states lies in shells that aren't named, such as most elements' outer s, or in no orbital, as between the atoms. Most metals' empty p shells aren't projected on, so their neighbours' counts and shares take in part of that weight.", "The empty d shell of Ra is projected on for the shares, and not for the counts.", "The d shells of Ra and Am are wide enough to take in part of the neighbours' states, so their weight in the filled states and at the Fermi level can be too high.", "The remaining notes are on the crystal's structure and ground state.", "Nearly all the compounds of Am and Ra from which the hull is built are copies of like elements' compounds, so a missing competing phase is likelier than usual.", "A partly filled 5f shell has several states in r²SCAN, and a calculation can end in one that is up to 0.1 eV per atom above the lowest, with another gap and another ranking of the magnetic orders. In our tests against measurement, r²SCAN bound trivalent americium too weakly, by about 0.8 eV for each Am atom, and tetravalent by 0.4. So it can make americium divalent where it really isn't.", "The ground state's moments on americium are the spins alone, without the orbital moments that spin–orbit coupling brings. In trivalent americium, the usual kind, the orbital moment cancels the spin, so americium may really have no moment.", "r²SCAN puts the filled 5f levels of americium too high and the empty ones too low, which can close a gap, and then makes its magnetic order unreliable.", "Without a U, r²SCAN can turn an insulating sulfide or selenide with moments into a metal, as r²SCAN did GaV₄S₈ in our tests, though most such metals had no gap in HSE06 either.", "r²SCAN can give a metal moments that are too large, or that the real one lacks, and can choose the wrong order."], "caution": "The crystal's structure or ground state is in some doubt; see the notes after the results.", "values": {"filled_shells": {"Co 3d": {"electrons_per_atom": 7.4, "centre_eV": -2.75, "lower_mark_eV": -4.7, "upper_mark_eV": -0.6}, "Am 6d": {"electrons_per_atom": 2.0, "centre_eV": null, "lower_mark_eV": null, "upper_mark_eV": -1.3}, "Am 5f": {"electrons_per_atom": 6.4, "centre_eV": -0.8, "lower_mark_eV": -1.8, "upper_mark_eV": -0.3}, "S 3p": {"electrons_per_atom": 4.8, "centre_eV": -2.75, "lower_mark_eV": -4.6, "upper_mark_eV": -1.0}}, "states_at_the_fermi_level_per_eV_per_atom": 0.71, "mean_states_per_eV_per_atom_in_ranges_from_the_fermi_level": {"−1.5 to 0 eV": 1.35, "−0.3 to 0 eV": 0.82, "0 to 0.3 eV": 0.69, "0 to 1.5 eV": 0.27}, "shares_at_the_fermi_level_percent": {"Am 5f": 70, "S 3p": 19, "Co 3d": 5, "Am 6d": 3, "Ra 6d": 1, "the rest": 2}, "states_at_the_fermi_level_per_eV_per_atom_of_its_element": {"Ra 6d": 0.057, "Co 3d": 0.32, "Am 6d": 0.091, "Am 5f": 2.25, "S 3p": 0.24}}, "structure": {"cell": {"a": 7.832, "c": 13.524}, "sites": [["Ra", "4a", 0, 0, 0.25], ["Co", "4b", 0, 0.5, 0.25], ["Am", "8h", 0.1622, 0.6622, 0], ["S", "4c", 0, 0, 0], ["S", "16l", 0.1452, 0.6452, 0.3659]], "relaxed_in": "r²SCAN", "starting_structure": "a guess, made by putting other elements into another crystal's structure, with its cell estimated from like compounds, by learned potentials and a fit to DFT's volumes"}, "ground_state": {"method": "r²SCAN", "program": "our DFT code", "energy_above_hull_meV_per_atom": 14, "magnetic_order": "ferrimagnetic"}, "notes_on_the_results": {"notes": ["Part of Am 6d lies far down, among the s bands, which pull its lower mark down to −12.7 eV, and can pull its centre too, which comes out at −5.13 eV, so neither is given as a value.", "Within 1.5 eV of the Fermi level the density of states, per eV and atom and averaged over about 0.1 eV, is highest (2.70) at −0.75 eV. It stays above half of that from −1.08 to −0.48 eV. Within 1.5 eV of the Fermi level it is lowest (0.085) at +0.50 eV.", "The remaining notes are on the crystal's structure and ground state.", "Spin–orbit coupling takes the ground state's density of states at the Fermi level from 0.71 to 0.91 per eV per atom. So large a change may come from a sharp peak, and is then unreliable."]}, "run_times": {"this_property": ["Our DFT code, r²SCAN single point with density of states, 2 runs (18 atoms, 6×6×6 k-mesh, 10×10×10 k-mesh for the density of states, spin-polarised): 3.0 to 3.4 min each on 16 vCPUs (Intel Xeon).", "Of these, the runs added for the analysis of the shells (methods run: r²SCAN) used 55 vCPU-minutes.", "Of these, the runs added for the analysis of the Fermi level (methods run: r²SCAN) used 49 vCPU-minutes.", "A calculation may also rest on runs that weren't added for it."]}}